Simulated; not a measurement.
{"step": "Rh(cod)(Cp)* + O* → Rh(cyclo[CCHCHCHCH])(cod)* + OH*", "abbreviations": {"cod": "1,5-cyclooctadiene, C8H12", "Cp": "cyclopentadienyl, C5H5"}, "face": "Rh(111)", "about": "Part of a network of reactions for the thermal atomic layer deposition of Rh on itself. The slab was cut from the crystal at rev-vdW-DF2's lattice (a = 3.811 Å), and is 6.6 Å thick, with its lowest 50% of atoms held. In rev-vdW-DF2's tests of this slab with Cl, CO and an adatom, a finer k-mesh than the energies' moved an energy of adsorption by up to 0.01 eV (0.6%), a wider cell (where the site was the same) by 0.04 eV (2.1%), and more held layers by 0.06 eV (3.0%), where the percentages are of those energies' mean size. The clean slab has no moment in rev-vdW-DF2, but r²SCAN+rVV10 has a magnetic state that is 3 meV an atom lower, which isn't used.", "method": "Plane-wave PAW DFT in our DFT code. rev-vdW-DF2 made the structures and vibrations, from starts that learned potentials proposed, and r²SCAN+rVV10, optB88-vdW and RPBE are single points on those structures. optB88-vdW is close kin to rev-vdW-DF2, so their agreement shows little, and RPBE has no dispersion, so it binds large fragments too weakly. A star marks what is adsorbed. Each fragment is alone in its cell on a clean face, where a film that grows is crowded and rough. Energies are electronic, with no zero-point energy unless they say so. The slab is Rh100, with its lowest 50 atoms held, in a cell of 1.57 nm² by 27.5 Å, with a dipole correction. Its k-mesh is 2×2 shifted for structures and 3×3 for energies, which are extrapolated from a Gaussian smearing of 0.2 eV. Each energy had a search for lower electronic states. rev-vdW-DF2's also tested for a magnet, and the other methods have spin only where it found one. Wavenumbers are with the slab held still, so by the reduced mass the stretch of a bond to one of its atoms is too low, by up to about half where that atom is much the lighter. Reactants and products are each at their lowest found, and apart, from runs that aren't among those timed here. For a metal complex that any cycle doses, a whole silane, H2, O2, O3 and N2O, that is only among the forms in which it lands from the gas. Atoms count as bonded within 1.22 times the sum of their covalent radii plus 0.1 Å, and hollows of different stacking aren't told apart.", "search": "The learned potential PET-MAD began 18 scans and 40 guesses with the bonds half made, and refined the lowest, which it also tried at 24 other places. Another learned potential climbed from 32 copies of the lowest tops. DFT tried 3 of the lowest paths, and a lower one may exist. Moves between sites and conformers are taken to be faster than the step. One calculator jumped between all these structures, which is the likely cause of any warning on its trajectory's energy.", "known_errors": ["Against 15 barriers of small molecules on Ru, Rh, Ir and NiAl, derived from measurements (three are those of functionals that match molecular beams, one of them RPBE), the mean absolute error was 0.41 eV (46% of the mean size) in rev-vdW-DF2, 0.50 (55%) in r²SCAN+rVV10, 0.35 (39%) in optB88-vdW and 0.16 (18%) in RPBE. On average rev-vdW-DF2 put the 7 from the gas 0.56 eV (77%) too low, the 5 splittings on the surface 0.29 eV (31%) too low and the 3 recombinations 0.28 eV (22%) too high. In rev-vdW-DF2, 29 differences between them of over 0.2 eV (0.87 on average) were 58% off, and 86% had the right sign. So rev-vdW-DF2 missed our pass mark (0.2 eV and 25%, with differences under 50% off and 85% right in sign). RPBE met it. Trends between faces are barely tested. No measured case had a halogen, a precursor or a large ligand, or was on Mo or a silicide.", "In all 26 whole reactions that were checked against tabulated enthalpies (of metal halides, carbonyls and RuO₄), all four methods put the way from the gaseous precursor to the film too far uphill, by a mean 1.6 to 1.9 eV a molecule (47% to 57% of the mean size). Their spread doesn't show this error, and how it's shared among the steps is unknown.", "A random 162 steps were searched again on PET-MAD alone, about three times as hard and from another seed. In rev-vdW-DF2 its top was over 0.1 eV lower (about 14% of a typical barrier) in 24, and that much higher in 11. Only 10 of the lower ones were converged saddles that lead to the products, and those were at most 0.5 eV lower.", "As a test of the program alone, VASP made r²SCAN+rVV10 single points on the same structures for 1099 steps of smaller fragments without spin. Its barriers differed from our DFT code's by a mean 0.004 eV (0.6% of their mean size), and by at most 0.03."], "outcome": "The top is a saddle that was converged on DFT's forces, with a negative curvature along its mode. DFT relaxations from its two sides gave the structures before and after it. Those could stop at 0.05 eV/Å, so either may be a shelf and no true minimum.", "top_above_the_reactants_eV": {"rev-vdW-DF2": 1.17, "r²SCAN+rVV10": 1.23, "optB88-vdW": 1.18, "RPBE": 1.22, "range": "0.06 eV, 5% of their mean size (0.06 eV without RPBE)"}, "reaction_energy_eV": {"rev-vdW-DF2": -1.65, "r²SCAN+rVV10": -1.8, "optB88-vdW": -1.66, "RPBE": -0.75, "range": "1.05 eV, 72% of their mean size (0.15 eV without RPBE)", "signs": "agree"}, "rates": {"about": "By transition-state theory, at kT/h over the highest in free energy of the top and the two sides, with no tunnelling, diffusion or count of equivalent paths. Where two fragments meet, a constant is per site, and is to be multiplied by both coverages. The adsorbate's atoms vibrate harmonically on a rigid slab, with imaginary modes and those under 50 cm⁻¹ raised to that, which understates the entropy of what is loosely bound.", "°C": [200, 300, 400], "forward": {"rev-vdW-DF2_zero_point_change_to_the_top_eV": -0.14, "rev-vdW-DF2_prefactor_over_the_top_at_300_°C_per_s": "1.0e+13", "log10_rate_constant_per_s": {"rev-vdW-DF2": [2.0, 4.0, 5.4], "r²SCAN+rVV10": [1.4, 3.5, 4.9], "optB88-vdW": [1.9, 3.9, 5.3], "RPBE": [1.5, 3.5, 5.0], "range": [0.6, 0.5, 0.5], "range_without_RPBE": [0.6, 0.5, 0.5]}}, "backward": {"rev-vdW-DF2_zero_point_change_to_the_top_eV": -0.11, "rev-vdW-DF2_prefactor_over_the_top_at_300_°C_per_s": "1.6e+13", "log10_rate_constant_per_s": {"rev-vdW-DF2": [-15.6, -10.6, -7.0], "r²SCAN+rVV10": [-17.9, -12.5, -8.6], "optB88-vdW": [-15.8, -10.7, -7.2], "RPBE": [-6.6, -3.2, -0.7], "range": [11.3, 9.3, 7.9], "range_without_RPBE": [2.3, 1.9, 1.6]}}}, "in_rev-vdW-DF2": {"apart": {"Rh(cod)(Cp)*": "C to 1 Rh (×5)", "O*": "O to 3 Rh", "Rh(cyclo[CCHCHCHCH])(cod)*": "Rh to 3 Rh; C to 1 Rh (×5)", "OH*": "O to 3 Rh"}, "along_the_path": {"before": {"eV_against_the_top_on_the_structures_mesh": -1.12, "parting_C22–H23_Å": 1.09, "forming_H23–O32_Å": 2.81, "bonded": "C to 1 Rh (×5); O to 3 Rh"}, "top": {"eV_against_the_top_on_the_structures_mesh": 0.0, "parting_C22–H23_Å": 1.43, "forming_H23–O32_Å": 1.24, "bonded": "C to 1 Rh (×5); O to 2 Rh"}, "after": {"eV_against_the_top_on_the_structures_mesh": -2.44, "parting_C22–H23_Å": 2.97, "forming_H23–O32_Å": 0.98, "bonded": "Rh to 3 Rh; C to 1 Rh (×5); O to 2 Rh"}}, "at_the_top": {"bonds_to_the_slab_Å": {"C22–Rh(s)": [2.13], "C24–Rh(s)": [2.26], "C26–Rh(s)": [2.27], "C28–Rh(s)": [2.28], "C30–Rh(s)": [2.26], "O32–Rh(s)": [2.04, 2.04]}, "own_bonds_Å": {"Rh1–C2": 2.1, "Rh1–C4": 2.1, "C2–C4": 1.43, "C4–C6": 1.51, "C6–C9": 1.54, "Rh1–C12": 2.15, "C9–C12": 1.52, "Rh1–C14": 2.13, "C12–C14": 1.41, "C14–C16": 1.51, "C2–C19": 1.52, "C16–C19": 1.54, "Rh1–C22": 2.16, "Rh1–C24": 2.36, "C22–C24": 1.49, "C24–C26": 1.45, "C26–C28": 1.47, "Rh1–C30": 2.35, "C22–C30": 1.49, "C28–C30": 1.45, "H23–O32": 1.24}, "bader_charge_e": -0.57, "bader_charges_e": {"Rh1": 0.48, "C2": -0.07, "C4": -0.07, "C6": 0.06, "C9": 0.05, "C12": -0.08, "C14": -0.08, "C16": 0.06, "C19": 0.05, "C22": -0.36, "C24": -0.15, "C26": -0.13, "C28": -0.13, "C30": -0.15, "O32": -0.89}, "work_function_eV": {"clean": 5.42, "with_it": 4.11}, "d_band_centre_of_the_bonded_atoms_when_clean_eV": -1.77, "largest_move_of_a_slab_atom_Å": 0.16, "wavenumbers_cm-1": "1466i 23 34 47 63 76 91 111 142 163 171 177 210 249 265 293 310 324 371 380 388 409 454 470 474 496 500 559 607 672 677 750 757 763 766 772 785 808 822 839 845 858 866 880 920 940 957 962 973 974 982 992 1012 1045 1058 1070 1140 1157 1169 1197 1207 1210 1216 1226 1260 1277 1281 1286 1306 1315 1318 1325 1352 1353 1415 1425 1438 1442 1457 1467 2897 2900 2952 2958 2962 2964 2987 2993 3007 3010 3023 3027 3033 3036 3096 3106", "structure_Å": "Rh1 0.00 0.00 4.13; C2 -1.85 -0.27 5.10; H3 -2.64 -0.06 4.36; C4 -1.18 -1.53 4.95; H5 -1.53 -2.17 4.12; C6 -0.44 -2.25 6.05; H7 0.15 -3.05 5.57; H8 -1.16 -2.77 6.71; C9 0.49 -1.33 6.85; H10 1.32 -1.92 7.26; H11 -0.04 -0.90 7.72; C12 1.05 -0.20 5.99; H13 2.11 -0.28 5.75; C14 0.46 1.08 5.90; H15 1.12 1.91 5.62; C16 -0.82 1.50 6.59; H17 -0.64 1.70 7.66; H18 -1.14 2.46 6.15; C19 -1.96 0.47 6.42; H20 -2.93 0.99 6.47; H21 -1.96 -0.25 7.25; C22 -0.51 -0.27 2.04; H23 -1.74 -0.98 1.95; C24 -0.32 1.20 2.12; H25 -1.13 1.89 2.35; C26 1.09 1.49 2.32; H27 1.50 2.42 2.73; C28 1.82 0.21 2.33; H29 2.83 0.10 2.73; C30 0.86 -0.85 2.12; H31 1.05 -1.90 2.34; O32 -2.77 -1.58 1.63; Rh(s) -0.81 -0.45 -0.06; Rh(s) 0.54 1.89 0.15; Rh(s) 1.90 -0.45 0.15; Rh(s) -2.20 -2.80 0.09; Rh(s) -3.54 -0.48 0.09"}}, "notes": ["Rh(cod)(Cp)* is taken as it lands from the gas, with no full bond from its Rh to the slab. A form with one may be much lower, and may be the one in which it lands on another face.", "Whatever has over nine atoms other than H is in a wider cell than the rest. Each energy is taken against its own cell's clean slab."], "doubts": ["Some of these results are doubtful; see the notes after them."], "notes_on_the_results": {"doubts": ["Rh(cyclo[CCHCHCHCH])(cod)* has a ring that lies on the slab, and holds its Rh by only one carbon, so it's well on the way to splitting."]}, "run_times": ["a search for a fragment's poses with the learned potential PET-MAD (131 atoms): 1,422 s on 16 vCPUs (AMD EPYC).", "a search for a step's saddles with the learned potential PET-MAD (132 atoms): 3,108 s on 16 vCPUs (AMD EPYC).", "rev-vdW-DF2 search for a saddle and its ends in our DFT code, with the learned potential PET-MAD choosing the steps, 2 runs (132 atoms): 2,581 to 13,063 s each on 16 vCPUs (Intel Xeon).", "rev-vdW-DF2 relaxation of a slab in our DFT code (100 atoms): 59 s on 16 vCPUs (AMD EPYC).", "rev-vdW-DF2 single point on a slab in our DFT code, with a search for lower electronic states, 3 runs (100 to 132 atoms): 39 to 1,045 s each on 16 vCPUs (AMD EPYC).", "r²SCAN+rVV10 single point on a slab in our DFT code, with a search for lower electronic states, 2 runs (100 to 132 atoms): 298 to 1,196 s each on 16 vCPUs (AMD EPYC, Intel Xeon).", "optB88-vdW single point on a slab in our DFT code, with a search for lower electronic states, 2 runs (100 to 132 atoms): 86 to 237 s each on 16 vCPUs (AMD EPYC, Intel Xeon).", "RPBE single point on a slab in our DFT code, with a search for lower electronic states, 2 runs (100 to 132 atoms): 68 to 117 s each on 16 vCPUs (AMD EPYC).", "searches for saddles and their ends with a learned potential, and not DFT (132 atoms): 22 s on one shared H100.", "rev-vdW-DF2 force constants of an adsorbate by finite differences in our DFT code, 6 runs (132 atoms): 1,217 to 3,202 s each on 16 vCPUs (AMD EPYC, Intel Xeon)."]}